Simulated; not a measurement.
{"formula": "AgCuHgGeS4", "space_group": "I-4", "property": "point defect", "of": {"defect": "N on S's site"}, "method": {"name": "HSE06 supercell at one k-point, with the atoms held where r²SCAN left them after a search in PBEsol, and corrected for its size", "program": "VASP 6.6.1, with our DFT code for the band gap and the permittivities, and pydefect 0.10.1 for the correction", "known_error": "Only two deep acceptors' levels were checked, which were 0.06 and 0.13 eV deeper than measured."}, "notes": ["Charges from +3 to −1 were calculated, in a supercell of 48 atoms whose images lie 10.4 Å apart. There, at one mean-value k-point, away from Γ, VASP relaxed 14 defect structures with PBEsol, and then, with r²SCAN, the best at each charge that the defect held. A relaxation stops, often at its first step in the second functional, once it is predicted to gain under 4 meV more in the first or 8 meV in the second, and that gain is counted. One that runs out of steps may have up to 50 meV left. The size correction (after Kumagai and Oba) uses a static permittivity of 11.8 to 16.1 by axis, from our DFT code's perturbation theory with r²SCAN. That functional gives this crystal a direct gap of only 0.28 eV, so the permittivity is a rough one, from a coarse k-mesh that avoids the points of high symmetry.", "Only the nearest neighbours are listed, so longer bonds may be left out.", "The remaining notes are on the crystal's structure and ground state.", "r²SCAN puts Cu's and Ag's filled d levels too high, so such a compound's gap is typically 0.6 to 1.1 eV too narrow, and can close."], "caution": "Some of these results are doubtful; see the notes after them.", "values": {"host_band_gap_eV": 1.04, "stable_charges": [0, -1], "further_charges_may_be_stable": true, "transition_levels": [{"charges": "0/-1", "above_valence_band_eV": 0.34, "below_conduction_band_eV": 0.7}]}, "structure": {"cell": {"a": 5.632, "c": 10.804}, "sites": [["Ag", "2a", 0, 0, 0], ["Cu", "2b", 0, 0, 0.5], ["Hg", "2c", 0, 0.5, 0.25], ["Ge", "2d", 0, 0.5, 0.75], ["S", "8g", 0.2051, 0.2579, 0.6237]], "relaxed_in": "r²SCAN", "starting_structure": "a calculated one from the Open Quantum Materials Database"}, "ground_state": {"method": "r²SCAN", "program": "our DFT code", "energy_above_hull_meV_per_atom": 6, "magnetic_order": "none"}, "notes_on_the_results": {"notes": ["VASP then ran HSE06 on five of the defect's structures and on the perfect cell, with the atoms held. Those are the states that were stable in r²SCAN or might become so, and the hybrid hasn't tested any other charge. The valence-band top is the perfect cell's highest level, moved by r²SCAN's step from its k-point to the true top, and the gap of 1.0 eV is HSE06's by our DFT code. These values leave out spin–orbit coupling, which narrows the ground state's gap by 0.03 eV.", "The study in r²SCAN has these doubts. The closed shell at a charge of +1 came out unstable beside a stable open one, from whose structure it wasn't started. So a lower form or spin of it may have been missed, and its energy and levels aren't settled. The hybrid ran only on its structures, so a level beside a charge of +1 isn't settled here either.", "As the Fermi level rises through the gap, the defect's charge goes from 0 to −1. (0/−1) lies 0.34 eV above the valence-band top and 0.70 eV below the conduction-band bottom. No positive state was found to be stable in the gap (though the crossing (+2/0) lies only 0.07 eV inside the valence band).", "Counting from the valence-band top, the study from r²SCAN's energies, in the same gap, has (+2/−1) at 0.09 eV. Not all of that study's levels are settled.", "At a charge of −1, it has 1 Ge at 1.82 Å, 1 Cu at 1.97 Å, 1 Hg at 2.22 Å and 1 Ag at 2.25 Å, where S had 1 Ge at 2.25 Å, 1 Cu at 2.29 Å, 1 Ag at 2.53 Å and 1 Hg at 2.59 Å. At a charge of 0, with one unpaired electron and 64% of the atoms' spin on one Cu and one N, it has 1 Ge at 1.84 Å, 1 Cu at 1.95 Å, 1 Hg at 2.22 Å and 1 Ag at 2.25 Å, where S had 1 Ge at 2.25 Å, 1 Cu at 2.29 Å, 1 Ag at 2.53 Å and 1 Hg at 2.59 Å.", "At a charge of 0, HSE06 leaves a force of 0.8 eV/Å, net of any in the perfect cell, on an atom, so that state might gain up to some tenths of an eV by relaxing."]}, "run_times": {"this_property": ["Our DFT code, r²SCAN single point (8 atoms, 4×4×4 k-mesh): 8 s on 4 vCPUs (Intel Xeon Platinum 8488C).", "Our DFT code, HSE06 single point with band energies (8 atoms, 5×5×5 k-mesh, bands at 1 k-point): 70 s on 16 vCPUs (AMD EPYC).", "Our DFT code, r²SCAN single point with band energies (8 atoms, 5×5×5 k-mesh, bands at 4 k-points): 10 s on 4 vCPUs (AMD EPYC).", "Our DFT code, r²SCAN DFPT permittivity and Born charges with their ground state (8 atoms, 4×4×4 k-mesh): 6.6 min on 4 vCPUs (AMD EPYC).", "Our DFT code, r²SCAN DFPT Γ-point phonons with their ground state (8 atoms, 4×4×4 k-mesh): 6.0 min on 16 vCPUs (AMD EPYC).", "pydefect, finite-size charge corrections, 19 runs: 1 to 3 s each on 4 vCPUs (AMD EPYC), summing to 39 s.", "Its runs, timed or not, include those on the perfect crystal, and the semilocal search for the defect's structures."]}}